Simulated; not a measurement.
{"formula": "ZrTi2O6", "space_group": "P1", "property": "Raman spectrum", "method": {"name": "harmonic modes at Γ, from force constants, Born charges and Raman tensors by perturbation theory in r²SCAN, with Placzek's formula for a powder's areas at 532 nm and 300 K, off resonance", "program": "The DFT code, with our own scripts for the modes, their symmetries and their areas", "known_error": "In our tests on 40 insulators, half of 110 measured Raman lines were met within 1.4%, and nine in ten within 7%; the line of largest area was the one that is measured strongest in 8 of 10 crystals (whose spectra we took from memory), and no efficiency was set against a measured one."}, "notes": ["Strongest means of largest area. Widths aren't calculated, and a narrow line may stand taller.", "Only a few kinds of bond are examined in naming a mode's motion, so it may also stretch others.", "Stability away from Γ wasn't calculated.", "The remaining notes are on the crystal's structure and ground state.", "In a wide-gap oxide of Ti, V, Nb, Ta, Mo or W, the gap in r²SCAN is typically 0 to 15% below the measured edge of absorption, by our tests."], "caution": "Some of these results are doubtful; see the notes after them.", "values": {"lines_allowed_by_symmetry": 105, "strongest_line_cm-1": 629, "strongest_line_percent_of_area": 6, "strongest_line_efficiency_1e-9_per_cm_per_sr": 220, "total_efficiency_1e-9_per_cm_per_sr": 3600, "lines": [{"frequency_cm-1": 65, "symmetry": "A", "area_percent_of_strongest": 1, "kinetic_energy_and_motion": "Zr 54%, O 32%"}, {"frequency_cm-1": 71, "symmetry": "A", "area_percent_of_strongest": 1, "kinetic_energy_and_motion": "Zr 45%, O 29%, Ti 26%"}, {"frequency_cm-1": 86, "symmetry": "A", "area_percent_of_strongest": 4, "kinetic_energy_and_motion": "Ti 43%, O 37%, Zr 19%"}, {"frequency_cm-1": 89, "symmetry": "A", "area_percent_of_strongest": 3, "kinetic_energy_and_motion": "Zr 52%, Ti 28%, O 20%"}, {"frequency_cm-1": 100, "symmetry": "A", "area_percent_of_strongest": 4, "kinetic_energy_and_motion": "Zr 50%, Ti 28%, O 23%"}, {"frequency_cm-1": 106, "symmetry": "A", "area_percent_of_strongest": 11, "kinetic_energy_and_motion": "Zr 38%, Ti 38%, O 24%"}, {"frequency_cm-1": 124, "symmetry": "A", "area_percent_of_strongest": 17, "kinetic_energy_and_motion": "O 46%, Zr 28%, Ti 27%"}, {"frequency_cm-1": 132, "symmetry": "A", "area_percent_of_strongest": 33, "kinetic_energy_and_motion": "Ti 48%, Zr 41%"}, {"frequency_cm-1": 136, "symmetry": "A", "area_percent_of_strongest": 11, "kinetic_energy_and_motion": "Ti 39%, Zr 32%, O 29%"}, {"frequency_cm-1": 141, "symmetry": "A", "area_percent_of_strongest": 14, "kinetic_energy_and_motion": "Zr 37%, Ti 32%, O 32%"}, {"frequency_cm-1": 148, "symmetry": "A", "area_percent_of_strongest": 47, "kinetic_energy_and_motion": "Ti 48%, Zr 27%, O 25%"}, {"frequency_cm-1": 161, "symmetry": "A", "area_percent_of_strongest": 22, "kinetic_energy_and_motion": "Ti 43%, Zr 36%, O 21%"}, {"frequency_cm-1": 171, "symmetry": "A", "area_percent_of_strongest": 4, "kinetic_energy_and_motion": "Zr 47%, Ti 26%, O 26%"}, {"frequency_cm-1": 176, "symmetry": "A", "area_percent_of_strongest": 4, "kinetic_energy_and_motion": "O 51%, Ti 27%, Zr 22%"}, {"frequency_cm-1": 178, "symmetry": "A", "area_percent_of_strongest": 11, "kinetic_energy_and_motion": "Zr 47%, O 34%, Ti 19%"}, {"frequency_cm-1": 180, "symmetry": "A", "area_percent_of_strongest": 10, "kinetic_energy_and_motion": "O 44%, Zr 36%, Ti 19%"}, {"frequency_cm-1": 183, "symmetry": "A", "area_percent_of_strongest": 22, "kinetic_energy_and_motion": "O 45%, Zr 34%, Ti 21%"}, {"frequency_cm-1": 194, "symmetry": "A", "area_percent_of_strongest": 7, "kinetic_energy_and_motion": "O 39%, Zr 32%, Ti 29%"}, {"frequency_cm-1": 196, "symmetry": "A", "area_percent_of_strongest": 21, "kinetic_energy_and_motion": "Ti 43%, O 36%, Zr 21%"}, {"frequency_cm-1": 202, "symmetry": "A", "area_percent_of_strongest": 7, "kinetic_energy_and_motion": "Ti 53%, O 38%"}, {"frequency_cm-1": 207, "symmetry": "A", "area_percent_of_strongest": 3, "kinetic_energy_and_motion": "Ti 53%, O 36%"}, {"frequency_cm-1": 210, "symmetry": "A", "area_percent_of_strongest": 4, "kinetic_energy_and_motion": "Ti 59%, O 33%"}, {"frequency_cm-1": 212, "symmetry": "A", "area_percent_of_strongest": 6, "kinetic_energy_and_motion": "O 52%, Ti 39%"}, {"frequency_cm-1": 223, "symmetry": "A", "area_percent_of_strongest": 5, "kinetic_energy_and_motion": "O 61%, Ti 30%"}, {"frequency_cm-1": 228, "symmetry": "A", "area_percent_of_strongest": 2, "kinetic_energy_and_motion": "O 57%, Ti 38%"}, {"frequency_cm-1": 233, "symmetry": "A", "area_percent_of_strongest": 9, "kinetic_energy_and_motion": "O 62%, Ti 28%"}, {"frequency_cm-1": 236, "symmetry": "A", "area_percent_of_strongest": 10, "kinetic_energy_and_motion": "O 69%, Ti 23%"}, {"frequency_cm-1": 238, "symmetry": "A", "area_percent_of_strongest": 5, "kinetic_energy_and_motion": "O 68%, Ti 27%"}, {"frequency_cm-1": 244, "symmetry": "A", "area_percent_of_strongest": 5, "kinetic_energy_and_motion": "O 71%, Ti 23%"}, {"frequency_cm-1": 256, "symmetry": "A", "area_percent_of_strongest": 11, "kinetic_energy_and_motion": "O 51%, Ti 37%"}, {"frequency_cm-1": 260, "symmetry": "A", "area_percent_of_strongest": 21, "kinetic_energy_and_motion": "O 60%, Ti 33%"}, {"frequency_cm-1": 269, "symmetry": "A", "area_percent_of_strongest": 26, "kinetic_energy_and_motion": "O 80%, Ti 16%"}, {"frequency_cm-1": 272, "symmetry": "A", "area_percent_of_strongest": 15, "kinetic_energy_and_motion": "Ti 46%, O 33%, Zr 21%"}, {"frequency_cm-1": 273, "symmetry": "A", "area_percent_of_strongest": 24, "kinetic_energy_and_motion": "O 51%, Ti 33%, Zr 16%"}, {"frequency_cm-1": 283, "symmetry": "A", "area_percent_of_strongest": 11, "kinetic_energy_and_motion": "O 66%, Ti 23%"}, {"frequency_cm-1": 289, "symmetry": "A", "area_percent_of_strongest": 44, "kinetic_energy_and_motion": "O 73%, Ti 18%"}, {"frequency_cm-1": 296, "symmetry": "A", "area_percent_of_strongest": 14, "kinetic_energy_and_motion": "O 71%, Ti 22%"}, {"frequency_cm-1": 297, "symmetry": "A", "area_percent_of_strongest": 13, "kinetic_energy_and_motion": "O 65%, Ti 27%"}, {"frequency_cm-1": 305, "symmetry": "A", "area_percent_of_strongest": 67, "kinetic_energy_and_motion": "O 64%, Ti 32%"}, {"frequency_cm-1": 312, "symmetry": "A", "area_percent_of_strongest": 27, "kinetic_energy_and_motion": "O 68%, Ti 29%"}, {"frequency_cm-1": 316, "symmetry": "A", "area_percent_of_strongest": 33, "kinetic_energy_and_motion": "O 60%, Ti 33%"}, {"frequency_cm-1": 327, "symmetry": "A", "area_percent_of_strongest": 32, "kinetic_energy_and_motion": "O 78%, Ti 21%"}, {"frequency_cm-1": 334, "symmetry": "A", "area_percent_of_strongest": 21, "kinetic_energy_and_motion": "O 57%, Ti 37%"}, {"frequency_cm-1": 335, "symmetry": "A", "area_percent_of_strongest": 14, "kinetic_energy_and_motion": "O 66%, Ti 27%"}, {"frequency_cm-1": 345, "symmetry": "A", "area_percent_of_strongest": 8, "kinetic_energy_and_motion": "O 59%, Ti 36%"}, {"frequency_cm-1": 349, "symmetry": "A", "area_percent_of_strongest": 6, "kinetic_energy_and_motion": "O 57%, Ti 34%"}, {"frequency_cm-1": 350, "symmetry": "A", "area_percent_of_strongest": 6, "kinetic_energy_and_motion": "O 55%, Ti 38%"}, {"frequency_cm-1": 351, "symmetry": "A", "area_percent_of_strongest": 4, "kinetic_energy_and_motion": "O 62%, Ti 31%"}, {"frequency_cm-1": 353, "symmetry": "A", "area_percent_of_strongest": 3, "kinetic_energy_and_motion": "O 59%, Ti 35%"}, {"frequency_cm-1": 356, "symmetry": "A", "area_percent_of_strongest": 5, "kinetic_energy_and_motion": "O 75%, Ti 23%"}, {"frequency_cm-1": 360, "symmetry": "A", "area_percent_of_strongest": 5, "kinetic_energy_and_motion": "O 76%"}, {"frequency_cm-1": 363, "symmetry": "A", "area_percent_of_strongest": 5, "kinetic_energy_and_motion": "O 75%, Ti 18%"}, {"frequency_cm-1": 365, "symmetry": "A", "area_percent_of_strongest": 9, "kinetic_energy_and_motion": "O 70%, Ti 26%"}, {"frequency_cm-1": 371, "symmetry": "A", "area_percent_of_strongest": 12, "kinetic_energy_and_motion": "O 68%, Ti 22%"}, {"frequency_cm-1": 375, "symmetry": "A", "area_percent_of_strongest": 15, "kinetic_energy_and_motion": "O 59%, Ti 36%"}, {"frequency_cm-1": 379, "symmetry": "A", "area_percent_of_strongest": 13, "kinetic_energy_and_motion": "O 68%, Ti 24%"}, {"frequency_cm-1": 387, "symmetry": "A", "area_percent_of_strongest": 39, "kinetic_energy_and_motion": "O 88%"}, {"frequency_cm-1": 395, "symmetry": "A", "area_percent_of_strongest": 22, "kinetic_energy_and_motion": "O 80%, Ti 16%; stretches Ti–O"}, {"frequency_cm-1": 398, "symmetry": "A", "area_percent_of_strongest": 18, "kinetic_energy_and_motion": "O 73%, Ti 21%"}, {"frequency_cm-1": 409, "symmetry": "A", "area_percent_of_strongest": 23, "kinetic_energy_and_motion": "O 87%; stretches Ti–O"}, {"frequency_cm-1": 409, "symmetry": "A", "area_percent_of_strongest": 22, "kinetic_energy_and_motion": "O 89%"}, {"frequency_cm-1": 413, "symmetry": "A", "area_percent_of_strongest": 30, "kinetic_energy_and_motion": "O 83%, Ti 16%; stretches Ti–O"}, {"frequency_cm-1": 418, "symmetry": "A", "area_percent_of_strongest": 13, "kinetic_energy_and_motion": "O 90%; stretches Ti–O"}, {"frequency_cm-1": 420, "symmetry": "A", "area_percent_of_strongest": 31, "kinetic_energy_and_motion": "O 88%; stretches Ti–O"}, {"frequency_cm-1": 421, "symmetry": "A", "area_percent_of_strongest": 59, "kinetic_energy_and_motion": "O 89%; stretches Ti–O"}, {"frequency_cm-1": 425, "symmetry": "A", "area_percent_of_strongest": 23, "kinetic_energy_and_motion": "O 85%; stretches Ti–O"}, {"frequency_cm-1": 430, "symmetry": "A", "area_percent_of_strongest": 13, "kinetic_energy_and_motion": "O 85%; stretches Ti–O"}, {"frequency_cm-1": 432, "symmetry": "A", "area_percent_of_strongest": 8, "kinetic_energy_and_motion": "O 83%"}, {"frequency_cm-1": 449, "symmetry": "A", "area_percent_of_strongest": 27, "kinetic_energy_and_motion": "O 83%"}, {"frequency_cm-1": 449, "symmetry": "A", "area_percent_of_strongest": 16, "kinetic_energy_and_motion": "O 74%, Ti 21%; stretches Ti–O"}, {"frequency_cm-1": 458, "symmetry": "A", "area_percent_of_strongest": 39, "kinetic_energy_and_motion": "O 75%, Ti 24%; stretches Ti–O"}, {"frequency_cm-1": 466, "symmetry": "A", "area_percent_of_strongest": 11, "kinetic_energy_and_motion": "O 83%; stretches Ti–O"}, {"frequency_cm-1": 468, "symmetry": "A", "area_percent_of_strongest": 10, "kinetic_energy_and_motion": "O 73%, Ti 21%; stretches Ti–O"}, {"frequency_cm-1": 473, "symmetry": "A", "area_percent_of_strongest": 8, "kinetic_energy_and_motion": "O 83%; stretches Ti–O"}, {"frequency_cm-1": 477, "symmetry": "A", "area_percent_of_strongest": 28, "kinetic_energy_and_motion": "O 76%, Ti 22%; stretches Ti–O"}, {"frequency_cm-1": 482, "symmetry": "A", "area_percent_of_strongest": 17, "kinetic_energy_and_motion": "O 89%; stretches Ti–O"}, {"frequency_cm-1": 485, "symmetry": "A", "area_percent_of_strongest": 5, "kinetic_energy_and_motion": "O 88%; stretches Ti–O"}, {"frequency_cm-1": 489, "symmetry": "A", "area_percent_of_strongest": 2, "kinetic_energy_and_motion": "O 87%; stretches Ti–O"}, {"frequency_cm-1": 503, "symmetry": "A", "area_percent_of_strongest": 33, "kinetic_energy_and_motion": "O 83%; stretches Ti–O"}, {"frequency_cm-1": 507, "symmetry": "A", "area_percent_of_strongest": 14, "kinetic_energy_and_motion": "O 87%; stretches Ti–O"}, {"frequency_cm-1": 514, "symmetry": "A", "area_percent_of_strongest": 20, "kinetic_energy_and_motion": "O 86%; stretches Ti–O"}, {"frequency_cm-1": 520, "symmetry": "A", "area_percent_of_strongest": 16, "kinetic_energy_and_motion": "O 88%; stretches Ti–O"}, {"frequency_cm-1": 523, "symmetry": "A", "area_percent_of_strongest": 4, "kinetic_energy_and_motion": "O 88%; stretches Ti–O"}, {"frequency_cm-1": 526, "symmetry": "A", "area_percent_of_strongest": 9, "kinetic_energy_and_motion": "O 84%"}, {"frequency_cm-1": 529, "symmetry": "A", "area_percent_of_strongest": 2, "kinetic_energy_and_motion": "O 68%, Ti 26%; stretches Ti–O"}, {"frequency_cm-1": 535, "symmetry": "A", "area_percent_of_strongest": 12, "kinetic_energy_and_motion": "O 82%"}, {"frequency_cm-1": 542, "symmetry": "A", "area_percent_of_strongest": 1, "kinetic_energy_and_motion": "O 77%, Ti 21%; stretches Ti–O"}, {"frequency_cm-1": 555, "symmetry": "A", "area_percent_of_strongest": 43, "kinetic_energy_and_motion": "O 93%; stretches Ti–O"}, {"frequency_cm-1": 568, "symmetry": "A", "area_percent_of_strongest": 48, "kinetic_energy_and_motion": "O 91%; stretches Ti–O"}, {"frequency_cm-1": 579, "symmetry": "A", "area_percent_of_strongest": 21, "kinetic_energy_and_motion": "O 91%; stretches Ti–O"}, {"frequency_cm-1": 583, "symmetry": "A", "area_percent_of_strongest": 13, "kinetic_energy_and_motion": "O 94%; stretches Ti–O"}, {"frequency_cm-1": 596, "symmetry": "A", "area_percent_of_strongest": 7, "kinetic_energy_and_motion": "O 91%; stretches Ti–O"}, {"frequency_cm-1": 612, "symmetry": "A", "area_percent_of_strongest": 25, "kinetic_energy_and_motion": "O 94%; stretches Ti–O"}, {"frequency_cm-1": 629, "symmetry": "A", "area_percent_of_strongest": 100, "kinetic_energy_and_motion": "O 87%; stretches Ti–O"}, {"frequency_cm-1": 636, "symmetry": "A", "area_percent_of_strongest": 6, "kinetic_energy_and_motion": "O 99%; stretches Ti–O"}, {"frequency_cm-1": 709, "symmetry": "A", "area_percent_of_strongest": "<1", "kinetic_energy_and_motion": "O 99%; stretches Ti–O"}, {"frequency_cm-1": 714, "symmetry": "A", "area_percent_of_strongest": "<1", "kinetic_energy_and_motion": "O 99%; stretches Ti–O"}, {"frequency_cm-1": 718, "symmetry": "A", "area_percent_of_strongest": 7, "kinetic_energy_and_motion": "O 97%; stretches Ti–O"}, {"frequency_cm-1": 748, "symmetry": "A", "area_percent_of_strongest": 9, "kinetic_energy_and_motion": "O 88%; stretches Ti–O"}, {"frequency_cm-1": 753, "symmetry": "A", "area_percent_of_strongest": 1, "kinetic_energy_and_motion": "O 81%, Ti 17%; stretches Ti–O"}, {"frequency_cm-1": 772, "symmetry": "A", "area_percent_of_strongest": 5, "kinetic_energy_and_motion": "O 95%; stretches Ti–O"}, {"frequency_cm-1": 775, "symmetry": "A", "area_percent_of_strongest": 1, "kinetic_energy_and_motion": "O 81%; stretches Ti–O"}, {"frequency_cm-1": 787, "symmetry": "A", "area_percent_of_strongest": 2, "kinetic_energy_and_motion": "O 96%; stretches Ti–O"}, {"frequency_cm-1": 802, "symmetry": "A", "area_percent_of_strongest": 8, "kinetic_energy_and_motion": "O 88%; stretches Ti–O"}, {"frequency_cm-1": 805, "symmetry": "A", "area_percent_of_strongest": 6, "kinetic_energy_and_motion": "O 80%, Ti 19%; stretches Ti–O"}], "optical_modes_by_where_symmetry_allows_them": {"Raman and infrared": "105A"}, "mean_electronic_permittivity": 5.91}, "structure": {"cell": {"a": 4.721, "b": 5.544, "c": 15.002, "alpha": 89.94, "beta": 88.8, "gamma": 89.93}, "sites": [["Zr", "1a", 0, 0, 0], ["Zr", "1a", 0.0108, 0.9789, 0.3289], ["Zr", "1a", 0.4954, 0.1112, 0.5041], ["Zr", "1a", 0.9803, 0.595, 0.8342], ["Ti", "1a", 0.4764, 0.489, 0.664], ["Ti", "1a", 0.5022, 0.4764, 0.3324], ["Ti", "1a", 0.4988, 0.4731, 1.0024], ["Ti", "1a", 0.4814, 0.123, 0.8305], ["Ti", "1a", 0.5136, 0.1151, 0.1677], ["Ti", "1a", 0.9873, 0.6203, 0.5009], ["Ti", "1a", 1.0081, 0.6047, 0.1646], ["Ti", "1a", 0.9811, 0.9838, 0.6707], ["O", "1a", 0.186, 0.9127, 0.5623], ["O", "1a", 0.2023, 0.6887, 0.7183], ["O", "1a", 0.2315, 0.6754, 0.0566], ["O", "1a", 0.2268, 0.9047, 0.8852], ["O", "1a", 0.2505, 0.9011, 0.2165], ["O", "1a", 0.2469, 0.6807, 0.3939], ["O", "1a", 0.226, 0.1918, 0.7287], ["O", "1a", 0.2728, 0.4139, 0.2248], ["O", "1a", 0.2549, 0.421, 0.5584], ["O", "1a", 0.2598, 0.3918, 0.9027], ["O", "1a", 0.29, 0.1973, 0.3887], ["O", "1a", 0.309, 0.1849, 0.0624], ["O", "1a", 0.6663, 0.4175, 0.7723], ["O", "1a", 0.7154, 0.1908, 0.2729], ["O", "1a", 0.7207, 0.2028, 0.9309], ["O", "1a", 0.713, 0.1907, 0.6181], ["O", "1a", 0.7413, 0.4151, 0.4414], ["O", "1a", 0.7562, 0.4023, 0.1044], ["O", "1a", 0.7387, 0.686, 0.6071], ["O", "1a", 0.7535, 0.6922, 0.949], ["O", "1a", 0.7458, 0.9162, 0.7766], ["O", "1a", 0.7807, 0.9062, 0.117], ["O", "1a", 0.7817, 0.6683, 0.2739], ["O", "1a", 0.7845, 0.8968, 0.443]], "relaxed_in": "r²SCAN", "starting_structure": "a calculated one from the Materials Project"}, "ground_state": {"method": "r²SCAN", "program": "dft", "energy_above_hull_meV_per_atom": 32, "magnetic_order": "none"}, "notes_on_the_results": {"notes": ["The line at 305 cm⁻¹ is 67% as strong as the strongest, so the calculation's error could make them change places.", "In the vibration at 629 cm⁻¹, with the largest move of an atom taken as 0.1 Å, the first-order changes of length include −0.09 to +0.10 Å for Ti–O (1.85 to 2.17 Å long, and changing most at 1.88) and −0.11 to +0.10 Å for Zr–O (2.01 to 2.28 Å long, and changing most at 2.03).", "Polar modes are given at their transverse frequencies, with only the Raman area that is scattered within about 15 cm⁻¹ of those. Their longitudinal and oblique waves scatter at other frequencies, up to 830 cm⁻¹, and are left out of the lines, the total and the shares."]}, "run_times": {"this_property": ["r²SCAN DFPT Γ-point phonons, permittivity and Born charges with their ground state (36 atoms, 24 k-points, further k-points of its own for the field's response): 8 s on one H100 GPU.", "r²SCAN DFPT Raman tensors and χ⁽²⁾ with their ground state (36 atoms, 12 k-points, 40-point k-mesh for the density and further k-points of its own for the field's response): 5.2 min on 16 vCPUs (Intel Xeon).", "Together these used 83 vCPU-minutes and 8 s of an H100."]}}